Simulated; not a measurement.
{"fragment": "Ni(CH2CHCH2)(CH2CHCH)", "formula": "NiC6H9", "face": "NiAl(110)", "about": "Part of a network of reactions for the thermal atomic layer deposition of NiAl on itself. The slab was cut from the crystal at rev-vdW-DF2's lattice (a = 2.881 Å), and is 6.2 Å thick, with its lowest 50% of atoms held and Al and Ni outermost. In rev-vdW-DF2 it had the lowest surface energy of 8 endings of 5 low-index faces that aren't polar, each in its smallest cell, at chemical potentials midway between those of the film's equilibria with its two neighbouring solids. In rev-vdW-DF2's tests of this slab with Cl, CO and an adatom, a finer k-mesh than the energies' moved an energy of adsorption by up to 0.02 eV (1.2%), a wider cell (where the site was the same) by 0.01 eV (1.1%), and more held layers by 0.04 eV (2.9%), where the percentages are of those energies' mean size.", "method": "Plane-wave PAW DFT. rev-vdW-DF2 made the structures and vibrations, from starts that learned potentials proposed, and r²SCAN+rVV10, optB88-vdW and RPBE are single points on those structures. optB88-vdW is close kin to rev-vdW-DF2, so their agreement shows little, and RPBE has no dispersion, so it binds large fragments too weakly. A star marks what is adsorbed. Each fragment is alone in its cell on a clean face, where a film that grows is crowded and rough. Energies are electronic, with no zero-point energy unless they say so. The slab is Al32Ni32, with its lowest 32 atoms held, in a cell of 0.94 nm² by 22.5 Å, with a dipole correction. Its k-mesh is 2×2 shifted for structures and 3×3 for energies, which are extrapolated from a Gaussian smearing of 0.2 eV. Each energy had a search for lower electronic states. rev-vdW-DF2's also tested for a magnet, and the other methods have spin only where it found one. Free molecules and solids were relaxed in rev-vdW-DF2 too, in cells and meshes of their own, and each method has one cutoff for them and the slab. Atoms count as bonded within 1.22 times the sum of their covalent radii plus 0.1 Å, and hollows of different stacking aren't told apart. Wavenumbers are with the slab held still, so by the reduced mass the stretch of a bond to one of its atoms is too low, by up to about half where that atom is much the lighter.", "search": "The learned potential PET-MAD relaxed 112 starts, which were made by docking it at random sites. It then tried 96 changes to the lowest. Another learned potential relaxed 144 more starts. DFT relaxed 5 of the proposed structures.", "known_errors": ["Against 9 binding energies of H, O and small molecules on Ru, Rh and Ir, derived from measurements, the mean absolute error was 0.33 eV (29% of the mean size) in rev-vdW-DF2, 0.49 (43%) in r²SCAN+rVV10, 0.33 (29%) in optB88-vdW and 0.29 (25%) in RPBE. In rev-vdW-DF2, all of them were too strong. RPBE's error is mostly that of NH₃ and two alkanes, which it binds too weakly or not at all. In rev-vdW-DF2, 7 differences between them of over 0.2 eV (0.61 on average) were 25% off, and 100% had the right sign. So rev-vdW-DF2 missed our pass mark (0.2 eV and 25%, with differences under 50% off and 85% right in sign). Trends between faces are barely tested. No measured case had a halogen, a precursor or a large ligand, or was on Mo or a compound.", "In all 26 whole reactions that were checked against tabulated enthalpies (of metal halides, carbonyls and RuO₄), all four methods put the way from the gaseous precursor to the film too far uphill, by a mean 1.6 to 1.9 eV a molecule (47% to 57% of the mean size). Their spread doesn't show this error, and how it's shared among the steps is unknown.", "A random 75 early fragments were searched again, about three times as hard and from another seed. In rev-vdW-DF2 that found a state over 0.1 eV lower (3% of a mean formation energy) in 6 of them, by at most 0.8 eV. The larger ones among them had had about 50 to 65 starts on PET-MAD, where later ones have 112."], "formation_energy_eV": {"reaction": "Ni(solid) + 6 CH4(g) → Ni(CH2CHCH2)(CH2CHCH)* + 7.5 H2(g)", "rev-vdW-DF2": 6.18, "r²SCAN+rVV10": 6.73, "optB88-vdW": 6.21, "RPBE": 8.04, "range": "1.86 eV, 27% of their mean size (0.55 eV without RPBE)", "signs": "agree"}, "in_rev-vdW-DF2": {"bonded": "Ni to 2 Al and 2 Ni; C to 1 Al and 1 Ni; C to 1 Ni (×2)", "bonds_to_the_slab_Å": {"Ni1–Ni(s)": [2.39, 2.59], "Ni1–Al(s)": [2.64, 2.78], "C10–Ni(s)": [1.97], "C10–Al(s)": [2.46], "C12–Ni(s)": [2.14], "C14–Ni(s)": [2.11]}, "own_bonds_Å": {"Ni1–C2": 2.1, "Ni1–C5": 1.99, "C2–C5": 1.41, "Ni1–C7": 2.03, "C5–C7": 1.41, "Ni1–C10": 1.93, "C10–C12": 1.46, "C12–C14": 1.41}, "bader_charge_e": -0.76, "bader_charges_e": {"Ni1": 0.14, "C2": -0.17, "C5": -0.08, "C7": -0.12, "C10": -0.45, "C12": -0.13, "C14": -0.15}, "work_function_eV": {"clean": 4.89, "with_it": 3.97}, "d_band_centre_of_the_bonded_atoms_when_clean_eV": -1.53, "largest_move_of_a_slab_atom_Å": 0.31, "wavenumbers_cm-1": "45 82 86 102 124 135 151 245 271 295 324 373 393 424 485 490 601 708 731 740 841 864 886 893 903 910 937 954 1008 1072 1157 1188 1200 1210 1340 1378 1438 1451 1482 2746 2948 3009 3010 3013 3038 3098 3105 3114", "poses_and_their_eV_above_it_on_the_structures_mesh": [["Ni to 2 Al and 2 Ni; C to 1 Al and 1 Ni; C to 1 Ni (×2)", 0.0], ["Ni to 2 Al and 1 Ni; C to 1 Al and 1 Ni; C to 1 Ni (×2)", 0.02], ["Ni to 2 Al and 1 Ni; C to 1 Al and 1 Ni; C to 1 Ni (×2)", 0.1], ["Ni to 2 Al and 2 Ni; C to 1 Al and 1 Ni; C to 1 Al; C to 1 Ni", 0.14], ["Ni to 2 Al and 2 Ni; C to 1 Al; C to 1 Al and 1 Ni (×2)", 0.17]], "structure_Å": "Ni1 0.00 0.00 1.83; C2 -0.63 -1.79 2.74; H3 -1.43 -2.45 2.41; H4 0.33 -2.27 2.93; C5 -0.97 -0.61 3.46; H6 -2.02 -0.30 3.50; C7 0.04 0.30 3.83; H8 -0.23 1.26 4.27; H9 1.05 -0.06 4.07; C10 0.74 1.77 1.63; H11 0.00 2.54 1.96; C12 2.09 2.22 1.97; H13 2.84 1.45 2.22; C14 2.44 3.58 2.19; H15 3.41 3.81 2.62; H16 1.65 4.29 2.44; Al(s) -1.72 0.84 0.01; Al(s) 1.58 -1.44 0.05; Ni(s) 0.86 0.99 -0.18; Ni(s) -0.91 -1.53 -0.06; Al(s) -0.12 3.29 -0.11; Ni(s) 2.51 3.22 0.12"}, "run_times": ["a search for a fragment's poses with the learned potential PET-MAD (80 atoms): 963 s on 16 vCPUs (AMD EPYC).", "relaxations with a learned potential, and not DFT (80 atoms): 42 s on one shared H100.", "rev-vdW-DF2 relaxation of a slab, 6 runs (64 to 80 atoms): 23 to 160 s each on 16 vCPUs (AMD EPYC).", "rev-vdW-DF2 single point on a slab, with a search for lower electronic states, 4 runs (64 to 80 atoms): 11 to 181 s each on 16 vCPUs (AMD EPYC).", "r²SCAN+rVV10 single point on a slab, with a search for lower electronic states, 2 runs (64 to 80 atoms): 71 to 103 s each on 16 vCPUs (AMD EPYC).", "optB88-vdW single point on a slab, with a search for lower electronic states, 2 runs (64 to 80 atoms): 18 to 48 s each on 16 vCPUs (AMD EPYC).", "RPBE single point on a slab, with a search for lower electronic states, 2 runs (64 to 80 atoms): 17 to 32 s each on 16 vCPUs (AMD EPYC).", "rev-vdW-DF2 force constants of an adsorbate by finite differences in the DFT code, 3 runs (80 atoms): 360 to 384 s each on 16 vCPUs (AMD EPYC)."]}